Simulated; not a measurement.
{"formula": "K3Ba2NpSe6", "space_group": "C2/m", "property": "electric field gradients and quadrupole couplings", "method": {"name": "r²SCAN+rVV10", "program": "dft", "known_error": "In our tests on 74 crystals, none a known magnet or with a U, 83 quadrupole couplings lay typically 10% from the measured ones, but small ones can be far off, and in four salts with nearly degenerate d orbitals Fe's Mössbauer splittings were mostly 1.6 to 3 times too large."}, "notes": ["The gradients are for atoms at rest. Vzz is the tensor's principal value of largest size. A coupling is the size of eQVzz/h, for the isotope's tabulated quadrupole moment Q (Stone, IAEA, INDC(NDS)-0833, 2021). A site's number counts its element's sites in the structure's order.", "Spin–orbit coupling is left out, which can move the gradients at and beside Np. In our tests it moved some heavy elements' by next to nothing, and Bi's in Bi₂Se₃ by over half.", "The gradients are those of the magnetic state, whose order, uneven filling of the orbitals or slight distortion can give a site a gradient or an asymmetry that the structure's symmetry forbids. Where it makes a site's atoms differ, the largest is given. An NQR line leaves out the hyperfine field of that order, which would split it.", "The remaining notes are on the crystal's structure and ground state.", "A partly filled 5f shell has several states in r²SCAN, and a calculation can end in one that is up to 0.1 eV per atom above the lowest, with another gap and another ranking of the magnetic orders.", "The ground state's moments on neptunium are the spins alone, without the orbital moments that spin–orbit coupling brings. The real moments on neptunium, and their order, may be quite different, or they may vanish.", "r²SCAN puts the filled 5f levels of neptunium too high and the empty ones too low, so the real gap may be much wider than r²SCAN's.", "With spin–orbit coupling a gap in r²SCAN+rVV10 is usually too narrow, so it needn't be nearer the real one than the gap without.", "r²SCAN+rVV10 can choose the wrong magnetic order, or give one to a crystal that really has none."], "caution": "Some of these results are doubtful; see the notes after them.", "structure": {"cell": {"a": 7.847, "b": 13.568, "c": 7.95, "beta": 109.48}, "sites": [["K", "2a", 0, 0, 0], ["K", "4g", 0, 0.3273, 0], ["Ba", "4h", 0, 0.1665, 0.5], ["Np", "2d", 0, 0.5, 0.5], ["Se", "4i", 0.2864, 0, 0.7159], ["Se", "8j", 0.2188, 0.3543, 0.7189]], "relaxed_in": "r²SCAN+rVV10", "starting_structure": "a calculated one from the Alexandria database"}, "values": {"sites": {"K1": {"Vzz_1e21_V_per_m2": 2.49, "asymmetry": 0.81, "Vzz_axis": "at 89° to its shortest bond (to Se)", "isotope": "39K", "quadrupole_coupling_size_MHz": 3.64, "highest_NQR_line_MHz": 2.01}, "K2": {"Vzz_1e21_V_per_m2": -1.31, "asymmetry": 0.27, "Vzz_axis": "at 15° to its shortest bond (to Se)", "isotope": "39K", "quadrupole_coupling_size_MHz": 1.9, "highest_NQR_line_MHz": 0.964}, "Ba": {"Vzz_1e21_V_per_m2": 5.44, "asymmetry": 0.04, "isotope": "137Ba", "quadrupole_coupling_size_MHz": 31.1, "highest_NQR_line_MHz": 15.5}, "Np": {"Vzz_1e21_V_per_m2": null}, "Se1": {"Vzz_1e21_V_per_m2": 7.14, "asymmetry": 0.23}, "Se2": {"Vzz_1e21_V_per_m2": 6.73, "asymmetry": 0.06}}}, "ground_state": {"method": "r²SCAN+rVV10", "program": "dft", "energy_above_hull_meV_per_atom": 42, "magnetic_order": "antiferromagnetic"}, "notes_on_the_results": {"notes": ["In 10²¹ V/m², Vzz comes out as +3.5 (asymmetry 0.28) at Np. That isn't given as a value, since the f shell may be partly filled, and this calculation can't be relied on for which of its orbitals are filled.", "Where the asymmetry is near 1, Vzz's sign and axis say little.", "The remaining notes are on the crystal's structure and ground state.", "The ground state's band edges weren't searched for again with spin–orbit coupling, so its gap with that may be too wide."]}, "run_times": {"this_property": ["r²SCAN+rVV10 single point with electric field gradients (24 atoms, 48 k-points, spin-polarised): 3.5 min on 16 vCPUs (Intel Xeon)."]}}